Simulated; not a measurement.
{"formula": "Bi3InO7", "space_group": "C222_1", "property": "Seebeck coefficient against doping and temperature", "of": {"carriers": "holes"}, "method": {"name": "Boltzmann equation at a constant relaxation time, on HSE06's bands with spin–orbit coupling, as our own script fitted them to its levels and r²SCAN's", "program": "The DFT code and BoltzTraP2 26.3.1", "known_error": "In our tests on 16 doped crystals with gaps under 1 eV in r²SCAN, it missed 66 measured coefficients by 20 μV/K in the median, and nine in ten by under 70."}, "notes": ["BoltzTraP2 interpolated the bands from 424 k-points that symmetry leaves distinct, and misses further points near the edges by about 2 meV.", "Each mass is that of one parabolic band with as many holes and the same conductivity or Seebeck coefficient. Those are of the holes alone, and count the undoped crystal's own among them.", "The values without an axis are for grains of all orientations side by side.", "While one sign of carrier conducts, the coefficient depends on how the relaxation time changes with energy, and not on its length. The second set of values has scattering in proportion to the density of states, which in doped crystals missed measurements by more, nearly always falling short, and sometimes had the wrong sign.", "Doping only moves the Fermi level in the static crystal's bands, which is crude at 10²¹ per cm³. Phonon drag and polarons are left out, and whether the crystal can be so doped or so heated isn't calculated.", "The remaining notes are on the crystal's structure and ground state.", "The gap of an oxide of Zn, Cd, In or tetravalent Sn in r²SCAN is often half the real one."], "caution": "Some of these results are doubtful; see the notes after them.", "values": {"net_doping_per_cm3": [1e+18, 1e+19, 1e+20, 1e+21], "seebeck_coefficient_microvolt_per_K": {"300 K": [659, 516, 324, 154], "600 K": [-93, 22, 348, 192], "900 K": [-38, -25, 99, 198]}, "seebeck_coefficient_with_scattering_by_density_of_states_microvolt_per_K": {"300 K": [577, 438, 248, 125], "600 K": [-101, 7, 344, 220], "900 K": [7, 20, 146, 242]}, "seebeck_coefficient_by_axis_microvolt_per_K": {"a": {"300 K": [648, 549, 354, 166], "600 K": [-192, -88, 331, 190], "900 K": [-116, -104, 19, 186]}, "b": {"300 K": [605, 432, 236, 63], "600 K": [-125, -18, 272, 126], "900 K": [-127, -116, -1, 151]}, "c": {"300 K": [688, 519, 326, 158], "600 K": [98, 207, 377, 201], "900 K": [113, 126, 222, 213]}}, "conductivity_over_relaxation_time_1e18_per_ohm_m_s": {"300 K": [0.011, 0.11, 1.1, 11], "600 K": [0.47, 0.46, 1.2, 11], "900 K": [2.5, 2.5, 2.6, 11]}, "conductivity_over_relaxation_time_by_axis_1e18_per_ohm_m_s": {"a": {"300 K": [0.013, 0.12, 1.3, 16], "600 K": [0.85, 0.78, 1.6, 15], "900 K": [4.4, 4.3, 4.1, 14]}, "b": {"300 K": [0.0055, 0.053, 0.49, 2.8], "600 K": [0.11, 0.11, 0.28, 1.9], "900 K": [0.55, 0.55, 0.53, 1.6]}, "c": {"300 K": [0.015, 0.14, 1.5, 16], "600 K": [0.46, 0.49, 1.6, 16], "900 K": [2.6, 2.6, 3.1, 16]}}, "undoped_seebeck_coefficient_microvolt_per_K": {"300 K": -314, "600 K": -106, "900 K": -40}, "undoped_seebeck_coefficient_with_scattering_by_density_of_states_microvolt_per_K": {"300 K": -340, "600 K": -113, "900 K": 5}, "undoped_seebeck_coefficient_by_axis_microvolt_per_K": {"a": {"300 K": -504, "600 K": -203, "900 K": -117}, "b": {"300 K": -33, "600 K": -137, "900 K": -128}, "c": {"300 K": -29, "600 K": 84, "900 K": 112}}, "undoped_conductivity_over_relaxation_time_1e18_per_ohm_m_s": {"300 K": 0.0042, "600 K": 0.48, "900 K": 2.5}, "undoped_conductivity_over_relaxation_time_by_axis_1e18_per_ohm_m_s": {"a": {"300 K": 0.0075, "600 K": 0.86, "900 K": 4.4}, "b": {"300 K": 0.0013, "600 K": 0.12, "900 K": 0.55}, "c": {"300 K": 0.0037, "600 K": 0.46, "900 K": 2.6}}, "undoped_carriers_of_each_sign_per_cm3": {"300 K": 1.2e+17, "600 K": 1.6e+19, "900 K": 1e+20}, "fermi_level_below_the_valence_band_top_eV": {"300 K": [-0.14, -0.08, -0.02, 0.06], "600 K": [-0.2, -0.18, -0.1, 0.03], "900 K": [-0.2, -0.2, -0.16, 0.0]}, "conductivity_mass_in_electron_masses": {"300 K": [2.7, 2.7, 2.6, 2.5], "600 K": [2.6, 2.6, 2.6, 2.6], "900 K": [2.7, 2.7, 2.7, 2.7]}, "seebeck_mass_in_electron_masses": {"300 K": [5.6, 5.6, 5.7, 6.4], "600 K": [4.9, 4.9, 4.9, 4.5], "900 K": [3.7, 3.7, 3.7, 3.4]}, "highest_power_factor_over_relaxation_time_1e10_W_per_m_K2_s": {"300 K": 27, "600 K": 40, "900 K": 41}, "doping_at_that_power_factor_per_cm3": {"300 K": 1e+21, "600 K": 1e+21, "900 K": 1e+21}, "seebeck_coefficient_at_that_power_factor_microvolt_per_K": {"300 K": 154, "600 K": 192, "900 K": 198}, "gap_of_these_bands_eV": 0.39}, "structure": {"cell": {"a": 7.806, "b": 10.663, "c": 7.648}, "sites": [["Bi", "4a", 0.0421, 0, 0], ["Bi", "8c", 0.231, 0.2653, 0.765], ["In", "4a", 0.5083, 0, 0], ["O", "4b", 0, 0.1488, 0.25], ["O", "4b", 0, 0.5913, 0.25], ["O", "4b", 0, 0.8502, 0.25], ["O", "8c", 0.1988, 0.357, 0.04], ["O", "8c", 0.2182, 0.3849, 0.4471]], "relaxed_in": "r²SCAN", "starting_structure": "a calculated one from the Alexandria database"}, "ground_state": {"method": "r²SCAN", "program": "dft", "energy_above_hull_meV_per_atom": 87, "magnetic_order": "none"}, "notes_on_the_results": {"notes": ["The bands are r²SCAN's, corrected by a fit to HSE06's own levels at 38 k-points. Near the edges the fit misses a point that is left out of it by about 4 meV, on average.", "The bands have a gap of 0.39 eV, against a gap of 0.23 eV in r²SCAN with spin–orbit coupling.", "Within 0.3 eV of their top, the valence bands have maxima at Γ (one valley) and at the zone-boundary point k = (0.5, 0.5, 0.5) (2 valleys, in one spin–orbit branch, 0.15 eV lower). Here k is in the reciprocal axes of the conventional cell. Valleys with a barrier of under 15 meV between them count as one. Where the coupling parts the spins, a valley that is named for a point may lie beside it.", "The undoped crystal's own electrons and holes change the coefficient by 10 μV/K or more up to 10¹⁸ per cm³ at 300 K, up to 10²⁰ at 600 K and up to 10²⁰ at 900 K, and the second set's often at heavier doping and lower temperature too. Those values, of which some even have their sign reversed, hang on the gap, and on giving electrons and holes the same relaxation time.", "The undoped values hang on the gap, and the coefficient above all on the assumption that electrons and holes have the same relaxation time. At 900 K the two sets disagree even in its sign, so the bands alone don't settle it.", "The highest power factor is sought among the dopings of 10¹⁷ to 10²¹ per cm³ that give the coefficient the carriers' own sign, and leave the Fermi level within 0.5 eV of the gap. At 300, 600 and 900 K it is still rising at one of those limits.", "The remaining notes are on the crystal's structure and ground state.", "The crystal lies 87 meV per atom above another structure of this formula, one from our own calculations in space group Ima2."]}, "run_times": {"this_property": ["r²SCAN+SOC single point with band energies, 11 runs (22 atoms, 60 k-points): from 27 s (bands at 8 k-points) to 91 s (bands at 64 k-points) on 16 vCPUs (AMD EPYC), summing to 11 min.", "Gaussian-process model of a hybrid's correction to the bands, 3 runs: 3 to 4 s each on 4 vCPUs (Intel Xeon), summing to 10 s.", "HSE06+SOC single point with band energies, 5 runs (22 atoms, 3×3×3 k-mesh, bands at 6 k-points, light settings): 93 s to 3.1 min each on 32 vCPUs, summing to 11 min.", "BoltzTraP2, band interpolation and Boltzmann transport (22 atoms, 8 bands, 424 irreducible k-points): 4 s on 4 vCPUs (Intel Xeon).", "BoltzTraP2, band interpolation and search for valleys (22 atoms, 8 bands, 424 irreducible k-points): 4 s on 4 vCPUs (Intel Xeon).", "Together these used 8.9 vCPU-hours."]}}